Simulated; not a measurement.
{"formula": "Tl3PuSb2Te6", "space_group": "C2/m", "property": "relaxed structure and formation energy", "method": {"name": "r²SCAN+rVV10", "program": "dft", "known_error": "On compounds of Pa to Cm in our tests, with or without rVV10, it missed over 50 measured formation enthalpies by 0.07 to 0.08 eV per atom and 147 volumes by 2.2% on average."}, "notes": ["A learned potential took the relaxation's first steps, and DFT finished it. No distortion of lower symmetry was looked for, except any that an order of spins or orbitals brings, so the crystal may be unstable against one.", "The values with spin–orbit coupling rest on a further run, with no atom moved and the spins started along c. All the others leave it out. With Pa to Cm we haven't tested the coupling's effect on the formation energy against measurement, and it can differ much between functionals and between programs.", "The hull is built from a list of measured and predicted phases of these elements, in the same method. Most of those were relaxed by a learned potential and then loosely by DFT, which in a few left the potential's cell as it was.", "In our tests the cohesive energies of Th to Cm missed by up to 1 eV per atom.", "Without spin–orbit coupling, which lowers free atoms of Tl, Pb, Bi and Po, the cohesive energy is too high.", "The density takes Pu's mass number as 244.", "A label such as Tl1 counts that element's sites, in the structure's order.", "Our list of phases has no other structure of this formula, so none was compared.", "A partly filled 5f shell has several states in r²SCAN, and a calculation can end in one that is up to 0.1 eV per atom above the lowest, with another gap and another ranking of the magnetic orders.", "The moments on plutonium are the spins alone, without the orbital moment, which opposes the spin and is usually as large or larger. The real moments on plutonium, and their order, may be quite different, or they may vanish. With five 5f electrons plutonium's real moment is about 1 μB at most, and with six it is zero, so a larger spin here doesn't mean a larger real moment.", "Plutonium has no stable isotope, so this crystal is radioactive.", "Its gap is called direct or indirect in the zone of the magnetic cell, which is twice as large as the crystal's primitive cell and folds its bands.", "With moments on an open 5f shell, the gap in r²SCAN+rVV10 was typically one to two thirds of HSE06's in our tests, both without spin–orbit coupling, which may narrow them.", "With spin–orbit coupling a gap in r²SCAN+rVV10 is usually too narrow, so it needn't be nearer the real one than the gap without.", "r²SCAN+rVV10 can choose the wrong magnetic order, or give one to a crystal that really has none."], "caution": "Some of these results are doubtful; see the notes after them.", "structure": {"cell": {"a": 7.798, "b": 13.302, "c": 8.294, "beta": 107.57}, "sites": [["Tl", "2a", 0, 0, 0], ["Tl", "4g", 0, 0.3372, 0], ["Pu", "2d", 0, 0.5, 0.5], ["Sb", "4h", 0, 0.1668, 0.5], ["Te", "4i", 0.2303, 0, 0.7132], ["Te", "8j", 0.2445, 0.3311, 0.7218]], "relaxed_in": "r²SCAN+rVV10", "before_relaxation": {"source": "a calculated one from the Alexandria database", "space_group": "C2/m", "cell": {"a": 7.848, "b": 13.557, "c": 8.373, "beta": 108.11}, "sites": [["Tl", "2a", 0, 0, 0], ["Tl", "4g", 0, 0.3349, 0], ["Pu", "2d", 0, 0.5, 0.5], ["Sb", "4h", 0, 0.1666, 0.5], ["Te", "4i", 0.2335, 0, 0.7135], ["Te", "8j", 0.2408, 0.3314, 0.7156]]}}, "values": {"formation_energy_eV_per_atom": -0.501, "energy_above_hull_meV_per_atom": 9, "cohesive_energy_eV_per_atom": 3.12, "band_gap_eV": 0.59, "gap_is_direct": false, "least_direct_gap_eV": 0.62, "density_g_per_cm3": 7.56, "volume_Å3_per_atom": 34.17, "magnetic_order": "antiferromagnetic", "kind_of_order_is_decided_in_this_method": true, "net_moment_μB_per_formula_unit": 0.0, "formation_energy_with_spin_orbit_eV_per_atom": -0.458, "band_gap_with_spin_orbit_eV": 0.45, "dimensions_of_bonding": 3, "is_polar": false, "nearest_neighbours_Å": {"Sb–Te": 3.06, "Pu–Te": 3.13, "Tl–Te": 3.39}, "neighbours": {"Tl1": "6 Te (2 at 3.39 and 4 at 3.40 Å) [TlTe₆ octahedron, angles 81 to 99°]", "Tl2": "6 Te (2 at 3.40, 2 at 3.41 and 2 at 3.43 Å) [TlTe₆ octahedron, angles 80 to 102°]", "Pu": "6 Te (2 at 3.13 and 4 at 3.15 Å) [PuTe₆ octahedron, angles 86 to 94°]", "Sb": "6 Te (2 at 3.06, 2 at 3.09 and 2 at 3.11 Å) [SbTe₆ octahedron]", "Te1": "2 Sb at 3.06 Å, 1 Pu at 3.13 Å and 3 Tl (1 at 3.39 and 2 at 3.43 Å)", "Te2": "2 Sb at 3.09 and 3.11 Å, 1 Pu at 3.15 Å and 3 Tl (2 at 3.40 and 1 at 3.41 Å)"}, "lowest_mixture_of_other_formulas": [{"formula": "TlSbTe2", "space_group": "R-3m", "share_of_atoms": 0.667, "formation_energy_eV_per_atom": -0.243, "structure_is_from": "the Materials Project"}, {"formula": "TlPuTe2", "space_group": "R-3m", "share_of_atoms": 0.333, "formation_energy_eV_per_atom": -1.043, "structure_is_from": "Alexandria"}], "energy_above_that_mixture_meV_per_atom": 9}, "notes_on_the_results": {"notes": ["Through its 6 Te, each Tl shares edges with 6 Tl, 2 Pu and 4 Sb, and corners with 2 Pu and 4 Sb. Through its 6 Te, Pu shares edges with 6 Tl and 6 Sb, and corners with 6 Tl. Through its 6 Te, Sb shares edges with 6 Tl, 3 Pu and 3 Sb, and corners with 6 Tl.", "The formation energy is relative to hcp Tl, distorted δ-Pu (not its usual form, antiferromagnetic in r²SCAN+rVV10, unlike the real metal), rhombohedral Sb and trigonal Te.", "Spin–orbit coupling changes the gap by at most a third, and on average narrows the direct gaps by under a third of the least one, so the bands are taken not to be inverted by it. Its band edges weren't searched for again with spin–orbit coupling, so its gap with that may be too wide."]}, "run_times": {"relaxation_and_ground_state": ["The learned potential PET-OMat, first guess at the structure, which DFT may not use (12 atoms): 7 s on 4 vCPUs (AMD EPYC).", "r²SCAN+rVV10 single point, 3 runs (12 atoms, spin-polarised): from 2.4 min (30 k-points, light settings) to 5.3 min (3×3×3 k-mesh) on 4 vCPUs (Intel Xeon), summing to 10 min.", "r²SCAN+rVV10 single point, 10 runs (spin-polarised): from 18 s (12 atoms, 36 k-points, light settings) to 14 min (24 atoms, 54 k-points) on 16 vCPUs, summing to 32 min.", "r²SCAN+rVV10 relaxation, 5 runs (spin-polarised): from 2.0 min (12 atoms, 45 k-points, 7 steps) to 10 min (24 atoms, 60 k-points, 2 steps) on 16 vCPUs, summing to 27 min.", "r²SCAN+rVV10 relaxation, 2 runs (24 atoms, spin-polarised): 6.2 min (54 k-points, 2 steps) and 11 min (30 k-points, 6 steps) on 32 vCPUs (Intel Xeon).", "r²SCAN+rVV10 single point with band energies, 4 runs (24 atoms, spin-polarised): from 55 s (18 k-points, bands at 12 k-points) to 11 min (60 k-points, bands at 81 k-points) on 16 vCPUs, summing to 16 min.", "r²SCAN+rVV10+SOC single point with band energies (24 atoms, 18 k-points, bands at 12 k-points): 43 min on 16 vCPUs (Intel Xeon).", "Together these used 41 vCPU-hours."]}}